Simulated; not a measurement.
{"formula": "YScPd4Sn2", "space_group": "R-3m", "property": "Bader charges", "method": {"name": "r²SCAN, with Bader's analysis of the density", "program": "our DFT code", "known_error": "In our tests on over 100 crystals, our DFT code's and VASP's mean charges of an element differed by 0.01 e in the median, and by about 0.3 e at most, in perchlorates, where our DFT code's match a calculation with all the electrons."}, "notes": ["Sites are numbered by element in the order of the structure's list, and are given only where an element's atoms differ by 0.05 e or more.", "A Bader charge is not an oxidation state: in a salt it's usually smaller, and in an alloy it also counts how the atoms share the space.", "Our own script averages the atoms' charges, and gives any maximum of the density on a bond between two like atoms of a non-metal or metalloid to those atoms.", "Electrons between the atoms, as in an electride, count as an atom's unless the density has a maximum there.", "The values leave out spin–orbit coupling."], "values": {"mean_charges_e": {"Y": 1.73, "Sc": 1.63, "Pd": -0.9, "Sn": 0.11}, "charges_of_unlike_sites_e": {"Pd1": -0.84, "Pd2": -0.95}, "mean_basin_volumes_Å3": {"Y": 14.4, "Sc": 10.4, "Pd": 20.6, "Sn": 20.5}}, "structure": {"cell": {"a": 4.655, "c": 23.646}, "sites": [["Y", "3a", 0, 0, 0], ["Sc", "3b", 0, 0, 0.5], ["Pd", "6c", 0, 0, 0.1271], ["Pd", "6c", 0, 0, 0.3863], ["Sn", "6c", 0, 0, 0.2481]], "relaxed_in": "r²SCAN", "starting_structure": "a calculated one from the Alexandria database"}, "ground_state": {"method": "r²SCAN", "program": "our DFT code", "energy_above_hull_meV_per_atom": 14, "magnetic_order": "none"}, "run_times": {"this_property": ["Our DFT code, r²SCAN single point with Bader charges (8 atoms, 784 k-points): 28 s on 4 vCPUs (AMD EPYC)."]}}